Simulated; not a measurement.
{"formula": "MgGeTeO6", "space_group": "P-31c", "property": "point defect", "of": {"defect": "interstitial H"}, "method": {"name": "r²SCAN supercell at one k-point, searched from several starting structures in PBEsol, corrected for its size, and set against HSE06's band edges", "program": "VASP 6.6.1, with our DFT code for the band edges and the permittivity, and pydefect 0.10.1 for the correction"}, "notes": ["Charges from +1 to −1 were calculated, in a supercell of 72 atoms whose images lie 9.9 Å apart. There, at one mean-value k-point, away from Γ, VASP relaxed ten defect structures with PBEsol, and then, with r²SCAN, the best at each charge that the defect held. A relaxation stops, often at its first step in the second functional, once it is predicted to gain under 4 meV more in the first or 8 meV in the second, and that gain is counted. One that runs out of steps may have up to 50 meV left. The size correction (after Kumagai and Oba) uses a static permittivity of 7.8 to 10.6 by axis.", "Only its likeliest places were calculated, so a lower one may have been missed. Only the nearest neighbours are listed, so longer bonds may be left out. HSE06 often makes so wide a gap too narrow, by a few tenths of an eV or, in the widest, by over 2 eV, so levels may lie further from one edge or both than is given, and one just inside the true gap may be missed. The edges' error also passes into the formation energies of charged states, and of those with a shallow or localised carrier.", "The remaining notes are on the crystal's structure and ground state.", "The gap in r²SCAN is typically 20 to 30% too narrow, by our tests."], "caution": "Some of these results are doubtful; see the notes after them.", "values": {"host_band_gap_eV": 4.73, "stable_charges": [1, 0], "further_charges_may_be_stable": true, "transition_levels": [{"charges": "+1/0", "above_valence_band_eV": null, "below_conduction_band_eV": null}], "formation_energy_with_fermi_level_at_valence_band_top_eV": {"+1": -2.24, "0": null, "-1": 6.27}, "formation_energy_with_fermi_level_in_mid_gap_eV": 0.12, "growth_for_these_energies": {"chemical_potentials_from_elements_at_0_K_eV": {"H": -1.1}, "in_equilibrium_with": ["solid GeO₂ from the Materials Project", "solid Mg₃TeO₆ from the Materials Project", "solid Mg₂Te₃O₈ from the Materials Project", "solid Mg₃Ge₂O₅(OH)₄ from OQMD"]}, "unpaired_electrons": {"+1": 0, "0": 1}}, "structure": {"cell": {"a": 4.969, "c": 9.096}, "sites": [["Mg", "2b", 0, 0, 0], ["Ge", "2c", "1/3", "2/3", 0.25], ["Te", "2d", "2/3", "1/3", 0.25], ["O", "12i", 0.0045, 0.359, 0.1354]], "relaxed_in": "r²SCAN", "starting_structure": "a calculated one from the Alexandria database"}, "ground_state": {"method": "r²SCAN", "program": "our DFT code", "energy_above_hull_meV_per_atom": 0, "magnetic_order": "none"}, "notes_on_the_results": {"notes": ["Aligned by the mean electrostatic potential, HSE06's valence-band top lies 0.92 eV below r²SCAN's, and its conduction-band bottom 0.32 eV above r²SCAN's, whose gap is 3.49 eV with the supercell's settings. These values leave out spin–orbit coupling, which hardly changes the ground state's gap. Unless it is said below, a deep level stays put while those edges move, so its depth changes by that edge's shift.", "It isn't known whether the defect can turn negative.", "At a charge of +1, it has 1 O at 1.10 Å. At a charge of 0 the defect has the localised electron. 28% of its orbital is on one Te, with 60% in all on five O nearby. The Te's 6 bonds to O, of 1.90 to 2.04 Å, lengthen by between 0.02 and 0.27 Å.", "At a charge of −1 it or the atoms near it can rearrange, but the best such structure that was found misses being stable by 0.23 eV where it comes nearest: it has 1 O at 1.00 Å.", "By these energies the crystal can't form from O₂ at 1000 K and 1 bar (−1.10 eV for O), so the growth that needs the least of that gas is taken, whether or not it is the best. From H₂ gas at 1000 K and 1 bar, whatever else that would form, H⁺ costs −2.63 eV with the Fermi level at the valence-band top.", "The following capture's numbers are only for information, and aren't settled, since the energy of one of its two charges isn't. At a charge of 0 the defect can capture a hole from the valence-band top, which frees 3.55 eV. The atoms then move, by 1.7 amu^½ Å in mass-weighted distance, and give 1.45 eV to phonons, so the emission peaks at 2.10 eV. Of that relaxation, 0.34 eV is the correction for the cell's size, mostly for the ions' polarisation beyond it. The motion and its forces are only those within the cell. By the forces that set off that motion, the phonons' mean energy is 76 meV, and so the Huang–Rhys factor is 19. That makes the band 0.78 eV wide at half its height in the cold, and 0.83 eV at 300 K. The two states' parabolas cross 0.76 eV up, which is the classical barrier to capture without light. Any error in HSE06's gap passes into these energies.", "At a charge of 0 the electron is loosely trapped. In our tests such ones came out up to 1.1 eV deeper than in HSE06, so that charge's energy and levels aren't settled.", "These numbers aren't settled, and are only for information. With the Fermi level at the valence-band top, the formation energy came out at 1.31 eV at a charge of 0. A localised carrier's energy is from an orbital of the distorted cell without it, and moves with its band edge from r²SCAN to HSE06. Counted from the valence-band top, the runs put the level (+1/0) at 3.55 eV.", "Steam and hydrogen's other gaseous compounds are counted only as solids at 0 K, so in a crystal that hydrogen reduces easily the true formation energy is higher. With the Fermi level less than 2.24 eV above the valence-band top its energy is below zero, so it would form until it had pushed the Fermi level back."], "on_the_method": {"known_error": "This sort of defect wasn't checked systematically, but donors' levels deeper than 0.1 eV were 0.4 eV from measured ones on average, and anion vacancies' 0.6 eV; formation energies were 0.5 eV off for Schottky and Frenkel pairs, nearly all in halides, and a like calculation of neutral oxygen vacancies was 0.8 eV off."}}, "run_times": {"this_property": ["Our DFT code, r²SCAN single point (18 atoms, 75 k-points): 8 s on 4 vCPUs (Intel Xeon Platinum 8488C).", "Our DFT code, HSE06 single point with band energies (18 atoms, 32 k-points, bands at 3 k-points): 45 s on 16 vCPUs (Intel Xeon Platinum 8488C).", "Our DFT code, r²SCAN single point with band energies (18 atoms, 144 k-points, bands at 4 k-points): 15 s on 4 vCPUs (Intel Xeon 6975P-C).", "Our DFT code, r²SCAN DFPT Γ-point phonons, permittivity and Born charges with their ground state (18 atoms, 75 k-points, further k-points of its own for the field's response): 29 s on 16 vCPUs (AMD EPYC).", "pydefect, finite-size charge corrections, 15 runs: 2 to 3 s each on 4 vCPUs (Intel Xeon), summing to 34 s.", "Its runs, timed or not, include those on the perfect crystal, and any on an element, but not those behind its hull of competing phases."]}}